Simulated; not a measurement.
{"formula": "Hg2SBrCl", "space_group": "C2/m", "property": "spin–orbit splittings at the band edges", "method": {"name": "r²SCAN with spin–orbit coupling", "program": "dft", "known_error": "In our tests on 11 semiconductors with no atom heavier than tellurium, r²SCAN's split-off energies were typically 5% under the measured ones (in Carrier and Wei, arXiv:cond-mat/0403409), while its gaps are usually too narrow, and its spin splittings have had only one test against measurement (Sakano et al., arXiv:1205.3005)."}, "notes": ["The bands, and so the gap, were made self-consistent with spin–orbit coupling, with no atom moved.", "The crystal has an inversion, which with time reversal keeps every level twofold, so no band's spins are split.", "Coordinates of k are in the reciprocal axes of the conventional cell.", "The remaining notes are on the crystal's structure and ground state.", "The gap in r²SCAN+rVV10 is typically 20 to 30% too narrow, by our tests."], "values": {"r²SCAN_gap_without_the_coupling_eV": 1.89, "r²SCAN_gap_with_the_coupling_eV": 1.89, "valence_top_at": "near k = (0.78, 0.08, −0.41)", "conduction_bottom_at": "Γ", "valence_spin_splitting_meV": 0, "valence_spin_splitting_coefficient_α_eV_Å": 0, "conduction_spin_splitting_meV": 0, "conduction_spin_splitting_coefficient_α_eV_Å": 0}, "structure": {"cell": {"a": 12.994, "b": 4.283, "c": 10.886, "beta": 111.67}, "sites": [["Hg", "4i", 0.0719, 0, 0.3776], ["Hg", "4i", 0.3481, 0, 0.1676], ["S", "4i", 0.456, 0, 0.7412], ["Br", "4i", 0.1445, 0, 0.0538], ["Cl", "4i", 0.1677, 0, 0.6264]], "relaxed_in": "r²SCAN+rVV10", "starting_structure": "a calculated one from the Alexandria database"}, "ground_state": {"method": "r²SCAN+rVV10", "program": "dft", "energy_above_hull_meV_per_atom": 65, "magnetic_order": "none"}, "notes_on_the_results": {"notes": ["Without the coupling, neither edge is a threefold level that lies clear of the other bands, so no split-off energy is given."]}, "run_times": {"this_property": ["r²SCAN single point, 2 runs (10 atoms): 11 s (36 k-points) and 29 s (144 k-points) on 4 vCPUs (Intel Xeon).", "r²SCAN single point with band energies (10 atoms, 36 k-points, bands at 74 k-points): 6 s on 16 vCPUs (Intel Xeon).", "r²SCAN single point with band energies (10 atoms, 36 k-points, bands at 20 k-points): 26 s on 4 vCPUs (Intel Xeon).", "r²SCAN+SOC single point with band energies (10 atoms, 36 k-points, with a search for the band edges over many further k-points): 9 s on 16 vCPUs (AMD EPYC).", "Together these used 8.4 vCPU-minutes."]}}